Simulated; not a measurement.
{"formula": "Si3N4", "space_group": "Fd-3m", "property": "the gap in a hybrid whose share of exact exchange follows the crystal's screening", "method": {"name": "a dielectric-dependent hybrid, starting from the crystal as relaxed in r²SCAN", "program": "dft", "run_in": "DD-r²SCANH", "in_general": "DD-r²SCANH is r²SCAN with a share 1/ε∞ of exact exchange at every range. Elements beyond Ni bring spin–orbit coupling, except beside some lanthanides. Zero-point motion, narrowing wide gaps by up to 1 eV, is omitted. Allowing for both, over 39 solids (Riemelmoser et al., 2026, Nat. Commun. 17, 8323) its mean error was 0.1 eV for gaps under 4.5 eV and 0.4 above. HSE06 rivals it only below 2 eV. The DFT code gives the permittivity and the levels, and our own scripts find the band edges among them.", "caveats": ["This hybrid has no fitted number, but its authors chose r²SCAN as its base by agreement with measured band gaps, and this crystal may have been among those compared."]}, "notes": ["The DFT code calculated the crystal as relaxed in r²SCAN, with no atom moved, in the dielectric-dependent hybrid DD-r²SCANH, which here is r²SCAN with 20.4% exact exchange at every range.", "That share is the inverse of the electronic permittivity, which by perturbation theory in r²SCAN is 4.90."], "values": {"band_gap_by_DD-r²SCANH_in_eV": 5.55, "excess_of_the_least_direct_gap_over_the_band_gap_by_DD-r²SCANH_in_eV": 0.03, "electronic_permittivity_by_r²SCAN": 4.9}, "structure": {"origin_choice": 2, "cell": {"a": 7.73}, "sites": [["Si", "8a", 0.125, 0.125, 0.125], ["Si", "16d", 0.5, 0.5, 0.5], ["N", "32e", 0.2574, 0.2574, 0.2574]], "relaxed_in": "r²SCAN", "starting_structure": "a calculated one from the Open Quantum Materials Database"}, "notes_on_the_results": {"notes": ["Band gap in DD-r²SCANH, without spin–orbit coupling: 5.55 eV, indirect, from a point near k = (0.29, 0.29, 0) to Γ. The least direct gap is 5.58 eV, at Γ. Here k is in the reciprocal axes of the conventional cell."]}, "run_times": {"this_calculation": ["r²SCAN DFPT permittivity and Born charges with their ground state (14 atoms, 5×5×5 k-mesh, 5×5×5 k-mesh for the density and further k-points of its own for the field's response): 9 s on 4 vCPUs (AMD EPYC).", "r²SCAN-based global hybrid single point with band energies (14 atoms, 4×4×4 k-mesh, bands at 1 k-point): 17 s on 16 vCPUs (AMD EPYC).", "Together these used 5.1 vCPU-minutes."]}}